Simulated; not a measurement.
{"formula": "Li4RhIn", "space_group": "P2_1/m", "property": "Bader charges", "method": {"name": "r²SCAN, with Bader's analysis of the density", "program": "our DFT code", "known_error": "In our tests on over 100 crystals, our DFT code's and VASP's mean charges of an element differed by 0.01 e in the median, and by about 0.3 e at most, in perchlorates, where our DFT code's match a calculation with all the electrons."}, "notes": ["A Bader charge is not an oxidation state: in a salt it's usually smaller, and in an alloy it also counts how the atoms share the space.", "Our own script averages the atoms' charges, and gives any maximum of the density on a bond between two like atoms of a non-metal or metalloid to those atoms.", "Electrons between the atoms, as in an electride, count as an atom's unless the density has a maximum there."], "caution": "The crystal's structure or ground state is in some doubt; see the notes after the results.", "values": {"mean_charges_e": {"Li": 0.84, "Rh": -2.14, "In": -1.22}, "mean_basin_volumes_Å3": {"Li": 3.7, "Rh": 39.0, "In": 38.8}}, "structure": {"cell": {"a": 5.379, "b": 4.439, "c": 8.199, "beta": 108.88}, "sites": [["Li", "2e", 0.0989, 0.25, 0.0674], ["Li", "2e", 0.1674, 0.25, 0.4025], ["Li", "2e", 0.6263, 0.25, 0.0956], ["Li", "2e", 0.7313, 0.25, 0.4242], ["Rh", "2e", 0.1062, 0.25, 0.7445], ["In", "2e", 0.6027, 0.25, 0.7411]], "relaxed_in": "r²SCAN", "starting_structure": "a calculated one from the Alexandria database"}, "ground_state": {"method": "r²SCAN", "program": "our DFT code", "energy_above_hull_meV_per_atom": 29, "magnetic_order": "none"}, "notes_on_the_results": {"notes": ["The remaining notes are on the crystal's structure and ground state.", "The crystal's relaxation moved far from the starting structure."]}, "run_times": {"this_property": ["Our DFT code, r²SCAN single point with Bader charges (12 atoms, 480 k-points): 14 s on 16 vCPUs (Intel Xeon)."]}}